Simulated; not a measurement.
{"material": "amorphous Si₄₃H₃₅C₂₂ at 2.335 g/cm³", "family": "covalent amorphous films", "design": {"base": "Si", "second": "H", "second_percent": 35, "third": "C", "third_percent": 22, "fourth": null, "fourth_percent": 0, "packing": 105}, "nominal_atomic_percent": {"C": 22.0, "H": 35.0, "Si": 43.0}, "method": "One cell of this glass, which learned potentials quenched from the melt and DFT then relaxed. One cell's values scatter about the glass's. Springs hindered gas molecules from forming while it was hot, and where there is Si they also hinder any O from bonding to C or H. The density is an input. So fast a quench leaves far more dangling bonds than a real film has, and the composition may really crystallise or unmix. VASP then calculated the cells in r²SCAN+rVV10 at one k-point, without spin. A cell counts as relaxed if no force is over 0.15 eV/Å. A learned potential proposes how the ions follow a strain or a field, and directions in which it slides are pinned. That can leave one cell's modulus a fifth too high. The moduli are Voigt's averages, an upper bound. Neighbours are counted within 0.4 Å of the sum of their covalent radii but not across four-membered rings, and their means are over the atoms other than hydrogen. The mean bond length averages each kind of bond's median, and leaves out bonds to hydrogen. The formation energy is from the elements' crystals and molecules, whose runs had their own cutoff and k-meshes, with no correction. The electrons' responses are plain r²SCAN's. The spectrum is of independent electrons on a finer mesh, with the empty bands raised by HSE06's shift. The index is at 633 nm, from ε∞ in a finite field, with that spectrum's dispersion. A defect's absorption can pull a cell's index below √ε∞.", "check_against_measurements": {"summary": "Against measurements on deposited films, at their measured densities, this method's mean error, and its root-mean-square error in a change, were: Young's modulus 15% high and 31% (9 cases, and 4 with no value); index 31% high and 76% (10 cases, and 7 with no value); dielectric constant κ 4% low and 23% (13 cases, and 1 with no value). Over amorphous materials of all sorts, they were 1% high and 2% for 50 bond lengths, and 1% high and 13% for 53 coordination numbers. The index did no better than predicting no change. No formation energy or thermal conductivity was compared.", "properties": {"Young's modulus": {"bar": "missed, with an error in a change of 31%, against a bar of 22% and 143% for predicting no change", "least_change_taken_as_resolved": "37%"}, "dielectric constant κ": {"bar": "missed, with an error in a change of 23%, against a bar of 15% and 40% for predicting no change", "least_change_taken_as_resolved": "27%"}, "mean bond length": {"bar": "missed, with an error in a change of 2.7% among films, against a bar of 2% and 22% for predicting no change", "least_change_taken_as_resolved": "4%"}, "mean coordination number": {"bar": "missed, with an error in a change of 13% (15% among films), against a bar of 10% and 69% for predicting no change", "least_change_taken_as_resolved": "17%"}}, "failed": {"refractive index": "an error in a change of 76%, against a bar of 3.5% and 18% for predicting no change"}}, "caution": "Some of these results are doubtful; see the notes after them.", "atoms_in_the_cell": {"C": 29, "H": 46, "Si": 56}, "density_g_per_cm3": 2.335, "youngs_modulus_gpa": 141.007, "mean_coordination": 4.024, "mean_bond_length_angstrom": 1.989, "formation_energy_ev_per_atom": 0.066, "pressure_gpa": 3.488, "bulk_modulus_gpa": 89.41, "shear_modulus_gpa": 56.989, "failures": [], "structure_from_the_learned_potential": {"cubic_cell_side_angstrom": 11.185, "positions_angstrom": {"C": [[9.705, 7.459, 0.693], [5.249, 6.449, 7.394], [1.894, 3.452, 0.212], [2.443, 7.53, 8.225], [3.037, 10.388, 9.358], [5.075, 8.212, 9.69], [0.981, 8.723, 10.711], [11.058, 4.844, 1.688], [0.365, 5.837, 9.875], [11.115, 9.796, 2.221], [0.081, 1.777, 1.894], [0.013, 6.867, 3.572], [2.456, 8.358, 2.247], [10.217, 3.182, 10.438], [3.432, 2.203, 2.647], [2.946, 6.375, 10.988], [2.316, 0.086, 0.966], [10.906, 6.808, 6.931], [5.542, 5.224, 10.154], [5.108, 7.39, 1.46], [3.673, 10.521, 3.909], [0.354, 0.373, 10.399], [1.676, 8.583, 5.285], [4.444, 7.596, 4.429], [0.762, 3.779, 4.043], [4.393, 9.359, 6.804], [2.899, 4.519, 8.588], [2.896, 5.401, 2.642], [0.335, 9.617, 7.96]], "H": [[10.403, 3.723, 6.211], [9.165, 0.36, 2.893], [6.721, 9.66, 0.78], [4.263, 2.923, 10.367], [1.651, 3.192, 3.781], [9.229, 0.921, 0.345], [9.425, 5.44, 5.026], [7.421, 9.764, 9.602], [10.948, 0.96, 7.819], [8.566, 8.92, 2.718], [0.837, 2.002, 6.089], [6.857, 8.39, 5.843], [4.889, 1.074, 0.434], [5.289, 0.197, 8.338], [3.511, 1.703, 5.393], [0.753, 2.74, 8.392], [8.98, 0.487, 7.006], [1.606, 1.044, 4.196], [9.632, 1.469, 4.935], [6.553, 6.084, 5.044], [8.968, 8.729, 7.662], [10.482, 9.878, 5.51], [1.253, 0.029, 5.98], [7.622, 4.045, 4.907], [7.159, 7.407, 3.243], [8.013, 6.649, 6.813], [6.986, 9.891, 7.677], [9.519, 2.439, 7.927], [9.12, 7.803, 5.059], [7.121, 0.464, 10.92], [8.91, 10.052, 0.631], [5.595, 1.143, 5.357], [9.31, 3.281, 3.24], [7.303, 1.963, 3.885], [8.523, 4.29, 7.065], [8.779, 5.918, 2.737], [5.401, 8.069, 4.149], [5.745, 1.98, 9.711], [3.256, 0.729, 7.153], [5.154, 1.91, 7.496], [7.666, 1.121, 8.678], [9.308, 10.834, 9.034], [9.18, 5.867, 8.731], [8.018, 1.833, 1.67], [11.075, 0.414, 4.271], [8.217, 3.868, 0.853]], "Si": [[6.972, 2.408, 2.521], [10.54, 3.234, 8.613], [1.729, 9.075, 9.025], [3.065, 1.075, 4.143], [10.699, 3.331, 2.732], [4.04, 9.427, 10.619], [0.259, 4.396, 11.141], [6.957, 8.355, 9.605], [2.304, 4.72, 6.753], [5.092, 4.044, 0.318], [7.139, 1.6, 9.977], [10.647, 0.291, 2.888], [0.636, 9.89, 6.155], [2.406, 8.015, 0.411], [1.083, 5.353, 3.105], [2.996, 4.853, 0.843], [4.279, 7.887, 8.005], [2.239, 0.604, 10.256], [10.815, 7.509, 10.371], [0.755, 10.259, 0.548], [10.292, 8.225, 8.089], [4.79, 4.923, 8.453], [10.746, 11.073, 8.795], [0.959, 8.459, 3.37], [4.749, 6.771, 10.863], [7.386, 5.354, 9.768], [3.752, 7.095, 2.756], [7.677, 3.406, 6.24], [3.181, 10.096, 2.146], [10.128, 6.726, 5.18], [6.23, 9.594, 6.448], [2.772, 2.973, 9.808], [5.542, 3.257, 7.063], [9.506, 9.092, 1.587], [3.999, 10.852, 7.859], [2.15, 6.055, 9.381], [3.985, 3.953, 3.23], [6.662, 0.142, 5.048], [1.94, 1.922, 1.495], [3.488, 9.063, 5.15], [5.424, 10.695, 3.18], [10.527, 1.592, 0.15], [7.978, 7.03, 0.108], [10.566, 5.515, 8.294], [4.99, 1.413, 1.876], [1.569, 7.057, 6.595], [5.15, 6.206, 5.527], [6.13, 4.474, 2.356], [6.733, 6.677, 2.023], [5.418, 9.255, 1.371], [8.504, 1.269, 5.852], [10.069, 6.309, 2.114], [7.041, 6.715, 7.92], [8.386, 3.466, 10.621], [0.619, 3.442, 5.834], [4.139, 4.151, 5.474]]}}, "structure_relaxed_by_dft": {"cubic_cell_side_angstrom": 11.185, "positions_angstrom": {"C": [[9.712, 7.48, 0.707], [5.24, 6.441, 7.429], [1.919, 3.452, 0.197], [2.44, 7.544, 8.237], [3.027, 10.403, 9.352], [5.079, 8.228, 9.719], [0.992, 8.728, 10.722], [11.07, 4.852, 1.676], [0.362, 5.842, 9.877], [11.134, 9.808, 2.251], [0.082, 1.793, 1.892], [0.035, 6.874, 3.57], [2.488, 8.381, 2.238], [10.234, 3.174, 10.422], [3.453, 2.227, 2.627], [2.969, 6.366, 10.987], [2.308, 0.117, 0.947], [10.914, 6.802, 6.934], [5.561, 5.182, 10.212], [5.135, 7.385, 1.466], [3.69, 10.534, 3.902], [0.295, 0.337, 10.419], [1.683, 8.605, 5.287], [4.448, 7.595, 4.444], [0.76, 3.79, 4.044], [4.403, 9.355, 6.816], [2.873, 4.528, 8.569], [2.921, 5.412, 2.64], [0.325, 9.633, 7.963]], "H": [[10.414, 3.653, 6.235], [9.163, 0.378, 2.911], [6.702, 9.645, 0.657], [4.222, 2.75, 10.038], [1.635, 3.185, 3.768], [9.198, 0.959, 0.38], [9.455, 5.417, 5.004], [7.412, 9.789, 9.573], [10.644, 0.933, 7.91], [8.536, 8.967, 2.708], [0.903, 1.978, 6.066], [6.838, 8.353, 5.815], [4.805, 0.83, 0.361], [5.299, 0.216, 8.341], [3.495, 1.742, 5.368], [0.68, 2.676, 8.276], [8.713, 0.505, 7.135], [1.604, 1.053, 4.15], [9.718, 1.319, 5.127], [6.574, 6.112, 5.091], [8.979, 8.72, 7.617], [10.461, 9.908, 5.522], [1.247, 0.063, 5.973], [7.572, 4.071, 4.833], [7.201, 7.456, 3.242], [7.993, 6.659, 6.82], [7.002, 9.892, 7.624], [9.422, 2.508, 7.918], [9.128, 7.803, 5.048], [7.118, 0.487, 11.037], [8.96, 10.103, 0.63], [5.565, 1.146, 5.37], [9.304, 3.296, 3.244], [7.305, 1.913, 3.876], [8.537, 4.335, 6.981], [8.785, 5.94, 2.747], [5.405, 8.072, 4.153], [5.777, 1.957, 9.681], [3.265, 0.728, 7.12], [5.23, 1.9, 7.467], [7.747, 1.011, 8.787], [9.245, 10.603, 9.172], [9.176, 5.939, 8.707], [8.051, 1.876, 1.678], [11.1, 0.468, 4.287], [8.223, 3.877, 0.838]], "Si": [[6.972, 2.415, 2.52], [10.515, 3.227, 8.588], [1.721, 9.092, 9.026], [3.07, 1.088, 4.113], [10.697, 3.348, 2.73], [4.023, 9.446, 10.635], [0.274, 4.39, 11.129], [6.955, 8.379, 9.616], [2.301, 4.732, 6.74], [5.178, 3.957, 0.437], [7.155, 1.57, 10.027], [10.651, 0.318, 2.905], [0.63, 9.918, 6.155], [2.421, 8.009, 0.415], [1.107, 5.356, 3.097], [3.059, 4.829, 0.838], [4.282, 7.893, 8.025], [2.173, 0.614, 10.221], [10.825, 7.515, 10.39], [0.759, 10.259, 0.569], [10.293, 8.218, 8.078], [4.782, 4.901, 8.499], [10.637, 11.002, 8.857], [0.988, 8.47, 3.374], [4.782, 6.749, 10.875], [7.392, 5.345, 9.787], [3.774, 7.107, 2.761], [7.68, 3.441, 6.171], [3.235, 10.133, 2.103], [10.137, 6.719, 5.171], [6.23, 9.577, 6.404], [2.763, 2.96, 9.763], [5.563, 3.269, 7.063], [9.51, 9.123, 1.603], [4.008, 10.862, 7.855], [2.146, 6.059, 9.39], [4.014, 3.972, 3.254], [6.634, 0.163, 4.998], [1.943, 1.949, 1.485], [3.506, 9.078, 5.155], [5.421, 10.76, 3.104], [10.514, 1.594, 0.157], [7.977, 7.03, 0.12], [10.55, 5.512, 8.299], [4.994, 1.533, 1.685], [1.574, 7.078, 6.592], [5.162, 6.215, 5.549], [6.17, 4.515, 2.473], [6.753, 6.67, 2.06], [5.491, 9.23, 1.417], [8.463, 1.262, 5.891], [10.085, 6.314, 2.12], [7.042, 6.715, 7.946], [8.399, 3.458, 10.607], [0.634, 3.415, 5.83], [4.143, 4.158, 5.489]]}}, "notes_on_the_results": {"known_limit": "A later test found that the cells of amorphous Si₄₃H₃₅C₂₂ at 2.335 g/cm³ (a packing of 105) have partly unmixed. On average, Si is 69% of the atoms in a cell's richer half and 27% in the other, where a random mix would give about 50% and 36%. The means over the cells may therefore depend on their size, and needn't be a uniform film's. "}, "run_times": ["melt and quenches on learned NEPs in LAMMPS, and an anneal on PET-MAD-S 1.6, 6 runs (131 to 132 atoms): 5,481 to 6,218 s each on 4 vCPUs (AMD EPYC, Intel Xeon).", "r²SCAN+rVV10 relaxation in VASP, 6 runs (131 to 132 atoms): 498 to 824 s each on 16 vCPUs (AMD EPYC, Intel Xeon).", "r²SCAN response to a field in VASP, with no result: 68 s on 16 vCPUs (AMD EPYC).", "r²SCAN+rVV10 elastic constants in VASP, 6 runs (131 to 132 atoms): 933 to 1,345 s each on 16 vCPUs (AMD EPYC, Intel Xeon).", "HSE06 levels in VASP, 4 runs (131 to 132 atoms): 109 to 132 s each on 16 vCPUs (AMD EPYC, Intel Xeon).", "r²SCAN optical spectrum in VASP, 4 runs (131 to 132 atoms): 377 to 510 s each on 16 vCPUs (AMD EPYC, Intel Xeon).", "r²SCAN response to a field in VASP, 3 runs (131 to 132 atoms): 1,087 to 2,911 s each on 16 vCPUs (AMD EPYC).", "r²SCAN+rVV10 force constants in VASP, 3 runs (131 to 132 atoms): 454 to 772 s each on 16 vCPUs (AMD EPYC, Intel Xeon)."]}